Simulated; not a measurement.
{"formula": "Li2CdSiO4", "space_group": "Pmn2_1", "property": "spontaneous polarisation and its reversal", "method": {"name": "r²SCAN, by the Berry phase along a path from a relaxed non-polar structure, at 0 K", "program": "The DFT code, with our own scripts for that structure, the path, the branch and the barrier", "known_error": "No measurement tests this route's polarisation, but those of 22 ferroelectric phases were typically 28% from the measured ones in our tests."}, "notes": ["The polarisation by this route is the change from the reference, a non-polar structure halfway to the reversed crystal, on the one branch that the Berry phase follows over 10 points of a path from there to the crystal, which are interpolated and not relaxed. It is the charge that this route carries, and one that moves other atoms, or turns whole molecules, can give another size or the opposite sign.", "The reference was relaxed with its symmetry held, and is given with its own axes, origin and order of sites.", "The reference is the top of the path. Another route could be easier.", "Of four far references that were found, DFT was given only the one that a learned potential, PET-OMat, chose after relaxing each itself. No value here is the potential's.", "References were sought only in the crystal's primitive cell. An antipolar order that needs a larger cell wasn't tried, and could lie far lower, even below the crystal.", "The remaining notes are on the crystal's structure and ground state.", "The gap in r²SCAN is typically 20 to 30% too narrow, by our tests."], "caution": "Some of these results are doubtful; see the notes after them.", "structure": {"cell": {"a": 6.505, "b": 5.323, "c": 5.043}, "sites": [["Li", "4b", 0.2495, 0.1703, 0], ["Cd", "2a", 0, 0.3226, 0.4962], ["Si", "2a", 0, 0.6871, 0.0071], ["O", "2a", 0, 0.3854, 0.9329], ["O", "2a", 0, 0.7112, 0.3305], ["O", "4b", 0.2024, 0.8272, 0.8831]], "relaxed_in": "r²SCAN", "starting_structure": "a calculated one from the Materials Cloud three-dimensional crystals database, as copied in the data set Massive Atomic Diversity"}, "values": {"spontaneous_polarisation_μC_per_cm2": null, "switching_barrier_upper_bound_meV_per_atom": 117, "polar_well_depth_upper_bound_meV_per_atom": 117, "ideal_switching_field_upper_bound_MV_per_cm": null, "polarisation_by_this_route_μC_per_cm2": 4.4, "its_components_along_the_axes_μC_per_cm2": {"c": -4.4}, "quanta_between_branches_μC_per_cm2": {"c": 46.3}, "shifts_along_the_polarisation_Å": {"Li": 0.04, "Cd": 0.06, "Si": 0.0, "O1": 0.38, "O2": -0.41, "O3": 0.02}, "reference_band_gap_eV": 3.2, "reference_energy_above_the_crystal_meV_per_atom": 117, "reference_structure": {"space_group": "P2_1/m", "cell": {"a": 5.576, "b": 5.395, "c": 5.805, "beta": 90.1}, "sites": [["Li", "2e", 0.152, 0.25, 0.4139], ["Li", "2e", 0.1523, 0.25, 0.9215], ["Cd", "2e", 0.5947, 0.25, 0.1859], ["Si", "2e", 0.6706, 0.25, 0.704], ["O", "2e", 0.3835, 0.25, 0.6595], ["O", "2e", 0.8303, 0.25, 0.4724], ["O", "4f", 0.2576, 0.508, 0.1351]]}}, "ground_state": {"method": "r²SCAN", "program": "dft", "energy_above_hull_meV_per_atom": 0, "magnetic_order": "none"}, "notes_on_the_results": {"notes": ["The polarisation is given as this route's and not as the crystal's, since another route gives a much larger one, and a strong field might favour that. On this route the covalently bonded groups keep their own atoms, while on that one they exchange atoms.", "The shifts of the crystal's sites run from the reference to the crystal, and are measured from the mean of the O atoms. The largest shift in any direction is 0.94 Å, of O.", "No switching field is given, since the polarisation, as interpolated over 8 even steps, grows only slowly along part of the path, or falls there.", "The path has a gap at every point that was calculated.", "Another reference, in space group Pmmn, lies 207 meV per atom above the crystal. Its unrelaxed path's barrier is 207 meV per atom. By that route the polarisation would be 88.1 μC/cm² along +c, since other atoms end in other places, and so more or less charge is carried across the crystal.", "Another reference, in space group I4/mmm, lies 420 meV per atom above the crystal. Its unrelaxed path's barrier is 420 meV per atom. By that route the polarisation would be 88.1 μC/cm² along +c, since other atoms end in other places, and so more or less charge is carried across the crystal.", "The search went on to far references, which take a large shear, or a shift of over 1.2 Å for some atom or 0.56 Å as a root mean square. Their paths' values are printed only for comparison, since a real crystal may well not switch by so long a route.", "A far one, in space group Pmna, lies 550 meV per atom above the crystal. Its unrelaxed path's barrier is 550 meV per atom, and it carries 50.7 μC/cm².", "References in which each separate covalent group keeps its own atoms were tried too."]}, "run_times": {"this_property": ["r²SCAN relaxation, 8 runs (16 atoms): from 10 s (48 k-points, 2 steps) to 52 s (72 k-points, 13 steps) on 4 vCPUs, summing to 2.9 min.", "r²SCAN relaxation (16 atoms, 280 k-points, 2 steps): 9 s on 16 vCPUs (AMD EPYC).", "r²SCAN single point, 4 runs: from 9 s (8 atoms, 576 k-points) to 18 s (16 atoms, 240 k-points) on 4 vCPUs, summing to 63 s.", "r²SCAN single point with band energies, 7 runs: from 7 s (8 atoms, 128 k-points, bands at 21 k-points) to 62 s (16 atoms, 48 k-points, bands at 127 k-points) on 4 vCPUs, summing to 2.2 min.", "r²SCAN single point with band energies, 2 runs (16 atoms, bands at 93 k-points): 7 s (60 k-points) and 7 s (54 k-points) on 16 vCPUs (AMD EPYC).", "r²SCAN single point with Berry-phase polarisation, 35 runs (16 atoms): from 43 s to 2.6 min (both of those: 5×5×5 k-mesh) on 4 vCPUs, summing to 42 min.", "The learned potential PET-OMat, screening of polarisation-switching paths (16 atoms, 4 paths): 24 s on 4 vCPUs (Intel Xeon).", "Together these used 3.3 vCPU-hours."]}}